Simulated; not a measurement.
{"formula": "ZrTi2Fe4As4", "space_group": "Pm", "property": "plasma frequency and Fermi velocity", "method": {"name": "r²SCAN", "program": "The DFT code and BoltzTraP2 26.3.1", "known_error": "In our tests on 28 metals, its plasma frequencies missed the measured ones by 13% in the median and were mostly too high, most of all in the magnets Fe and FeSn, at 1.7 and 2.6 times the measured."}, "notes": ["BoltzTraP2 interpolated the bands from 1229 irreducible k-points. The sums over the Fermi surface are at 300 K, without spin–orbit coupling. The plasma frequency is Drude's, unscreened. All electrons are taken to have one mean free path λ, which isn't calculated. Correlations that make electrons heavier are left out.", "These are the figures of the magnetic order that is given, and can change much with that order.", "The remaining notes are on the crystal's structure and ground state.", "r²SCAN puts the magnetic metals Cr, Fe and Co too low in energy beside many of their compounds, so one that has been made can seem unstable, most of all where that element is among its competing phases.", "r²SCAN can give a metal moments that are too large, or that the real one lacks, and can choose the wrong order."], "structure": {"cell": {"a": 6.356, "b": 3.627, "c": 7.518, "beta": 90.51}, "sites": [["Zr", "1a", 0, 0, 0], ["Ti", "1b", 0.1037, 0.5, 0.3475], ["Ti", "1b", 0.5935, 0.5, 0.497], ["Fe", "1a", 0.4148, 0, 0.2296], ["Fe", "1a", 0.9223, 0, 0.6243], ["Fe", "1b", 0.16, 0.5, 0.727], ["Fe", "1b", 0.6773, 0.5, 0.1223], ["As", "1a", 0.308, 0, 0.5488], ["As", "1a", 0.8006, 0, 0.32], ["As", "1b", 0.314, 0.5, 0.0294], ["As", "1b", 0.7636, 0.5, 0.8029]], "relaxed_in": "r²SCAN", "starting_structure": "a calculated one from the Open Quantum Materials Database"}, "values": {"plasma_frequency_eV": 1.12, "rms_fermi_velocity_1e5_m_per_s": 1.37, "resistivity_times_mean_free_path_1e-16_ohm_m2": 57.9, "lowest_plasma_frequency_eV": 0.9, "highest_plasma_frequency_eV": 1.26, "resistivity_times_mean_free_path_along_best_axis_1e-16_ohm_m2": 46.5, "resistivity_times_mean_free_path_along_worst_axis_1e-16_ohm_m2": 84.6}, "ground_state": {"method": "r²SCAN", "program": "dft", "energy_above_hull_meV_per_atom": 65, "magnetic_order": "antiferromagnetic"}, "notes_on_the_results": {"notes": ["The plasma frequency is 1.26 eV along b, 1.17 at 8° from the normal to the bc plane and 0.90 at 8° from c, with a root mean square of 1.12. On their own k-mesh, these sums have 0.40 states per eV and atom at the Fermi level.", "The resistivity times λ is 46.5 × 10⁻¹⁶ Ω m² along b, 54.0 at 6° from the normal to the bc plane and 84.6 at 6° from c, with a harmonic mean of 57.9."]}, "run_times": {"this_property": ["r²SCAN single point with band energies, 10 runs (22 atoms, 256 k-points, spin-polarised): from 74 s (bands at 65 k-points) to 4.5 min (bands at 320 k-points) on 16 vCPUs (AMD EPYC), summing to 34 min.", "BoltzTraP2, band interpolation and Boltzmann transport, 4 runs (22 atoms, 16 bands): from 4 s (65 irreducible k-points) to 9 s (1,229 irreducible k-points) on 4 vCPUs (AMD EPYC), summing to 22 s.", "Together these used 9.0 vCPU-hours."]}}